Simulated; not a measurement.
{"material": "amorphous SiO₂/largely crystalline HfO₂ with an oxide layer of 50% Pr and 50% W", "family": "dipole layers between amorphous silica and largely crystalline hafnia", "design": {"dopant": "Pr", "codopant": "W", "share": 50}, "added_cations_1e14_per_cm2": {"Pr": 3.63, "W": 3.63}, "method": "Learned potentials made this structure. NEP89 quenched the two films, and PET-MAD relaxed them, and then, with every mass set to 25 u, melted the middle of the stack at 5000 K, held it at 3200 K for 4.5 ps, cooled it to 1400 K in 9 ps and then to 100 K, and relaxed it. r²SCAN in our DFT code at 500 eV (PAW, Γ point, dipole correction) then relaxed it for up to 12 steps, towards 0.12 eV/Å. Atoms tagged 0 stayed where the potentials put them, and those tagged 2 moved as one body. The undoped stacks' and crystalline oxides' values were calculated beforehand in our DFT code, with the same PAW files. A threshold shift is the vacuum step of a blank, which is the same stack with a layer of HfO₂, less this stack's. The learned potential is poor for open 4f shells, so it melted La in place of Pr, and only the DFT relaxation tells the two apart. There Pr is trivalent, with its 4f electrons held in the core, so their levels are left out of the gap.", "check_against_measurements": "This method missed its check: for six elements, differences between mean shifts were 0.32 V off, where 0.25 was allowed and predicting no change gives 0.44. That supports a large change's direction, and not its size. The other quantities are unchecked. No measured shift was compared for Pr. No measured shift was compared for W.", "limits": "There is no silicon channel, gate metal or fixed charge, and the layer was put at the interface by hand. The potentials have no explicit long-range electrostatics. PET-MAD's energies favour large dipoles more than r²SCAN's do, so it probably exaggerates differences between layers. The slab's free faces can set its gap. The melt's height is fixed by an assumed volume for each oxide, which the added thickness mostly repeats.", "note": "This is one small glass. Its step scatters from glass to glass by 0.6 to 1.2 V, depending on the layer, so only the mean of many is a prediction. A state's shares are as our DFT code divides it among the atoms, and another division would give other shares.", "caution": "Some of these results are doubtful; see the notes after them.", "zero_of_the_shifts": "The blank only adds HfO₂ to HfO₂, which should shift nothing, yet its vacuum step lies 0.26 ± 0.05 V from that of the stack with no layer, for an unknown cause. So the zero of these shifts is unsure by about that much, and those from the blank were mostly more negative than the measured ones.", "threshold_shift_of_all_cells_V": {"mean": -0.408, "standard_error": 0.081, "cells": 127, "mean_from_the_stack_with_no_layer": -0.145}, "r2SCAN": {"vacuum_step_hafnia_less_silica_eV": -0.661, "slab_gap_eV": 2.887, "highest_filled_state_shares": {"O": 0.94, "Si": 0.0, "Hf": 0.06, "W": 0.0, "Pr": 0.0}, "lowest_empty_state_shares": {"O": 0.38, "Si": 0.0, "Hf": 0.04, "W": 0.56, "Pr": 0.01}, "threshold_shift_V": -0.957, "largest_force_left_eV_per_angstrom": 0.283, "dopants": {"Pr": {"effective_coordination_number": 5.31, "oxygen_bond_angstrom": 2.379, "share_of_its_oxygens_on_Si": 0.33, "share_of_its_oxygens_on_Hf": 0.33}, "W": {"effective_coordination_number": 4.44, "oxygen_bond_angstrom": 1.83, "share_of_its_oxygens_on_Si": 0.05, "share_of_its_oxygens_on_Hf": 0.53}}, "Si_O_Si_bridges": 45, "oxygens_on_one_Si": 6, "O_O_bonds": 0}, "structure_from_the_learned_potentials": {"cell_angstrom": [10.5, 10.5, 30.0], "elements": "O O O O Si O Si O O O O O Si O O Si Si Si O Si Si O O O Si O Si O O Si O O O Si O O O O O Si Si O O Si O O O O O Si Si O O O O O O Si Si O Si O O O Si Si O O Si O O Si O O Hf Hf O O O O O O O O O Hf Hf O Hf O Hf Hf Hf Hf O O Hf O Hf O O O O O O O O Hf Hf O Hf Hf Hf O O O Hf O O O O O O Hf O Hf O O O O O O Hf Hf O O O Hf O O O O Hf Hf O O O W O Pr O O O O O O W O O O O Pr Pr W Pr O O O O W", "tags": "10110000110111101011100100001110110111110001000101110100000011100101001011211212112221121211122221221211121222221122222121121111121221211112221211111111111111111111111111", "positions_angstrom": [[1.797, 5.94, 9.974], [8.443, 6.073, 7.733], [7.537, 2.238, 14.004], [5.316, 0.006, 11.967], [9.724, 2.888, 8.215], [2.887, 0.908, 7.919], [4.263, 3.494, 6.887], [10.034, 6.24, 5.723], [0.818, 9.469, 9.928], [2.488, 2.21, 10.441], [4.219, 4.968, 6.22], [9.638, 6.503, 10.135], [3.445, 1.837, 9.157], [5.73, 5.212, 12.78], [3.108, 8.212, 10.002], [7.697, 0.242, 5.744], [2.666, 2.762, 11.969], [8.454, 5.959, 6.1], [6.777, 1.967, 10.856], [0.574, 4.42, 13.414], [4.314, 5.636, 12.163], [3.634, 6.554, 8.082], [2.22, 6.694, 5.918], [9.031, 2.698, 11.906], [1.938, 1.7, 6.833], [7.77, 4.581, 5.51], [6.352, 8.117, 6.004], [4.83, 7.526, 5.86], [9.686, 3.906, 14.073], [5.939, 0.562, 10.56], [7.852, 4.378, 10.041], [3.028, 2.708, 6.131], [8.912, 8.81, 8.901], [8.87, 5.413, 9.185], [8.655, 2.882, 7.027], [9.04, 2.04, 9.422], [3.858, 9.725, 14.155], [4.619, 3.817, 15.389], [3.599, 4.076, 12.063], [8.164, 2.813, 10.553], [7.491, 9.409, 8.387], [9.236, 10.458, 5.301], [0.541, 7.594, 7.818], [1.942, 8.852, 10.894], [6.641, 9.567, 5.272], [3.904, 3.24, 8.479], [10.012, 4.357, 8.849], [6.773, 9.952, 9.753], [6.643, 8.289, 7.587], [3.252, 6.631, 9.629], [9.004, 2.527, 13.534], [4.398, 6.009, 10.562], [7.672, 0.173, 7.378], [1.05, 7.718, 11.697], [0.144, 10.117, 7.586], [0.609, 8.67, 5.417], [5.844, 3.1, 6.716], [0.024, 8.908, 8.666], [0.727, 7.261, 6.218], [7.322, 1.73, 5.192], [0.552, 6.327, 10.946], [1.33, 3.085, 12.8], [3.462, 6.693, 12.998], [1.306, 0.767, 5.661], [0.179, 10.134, 5.955], [3.866, 10.482, 12.778], [0.671, 2.4, 7.634], [0.251, 5.294, 12.104], [3.73, 6.478, 6.484], [7.495, 7.1, 5.458], [4.686, 0.985, 9.672], [7.357, 3.101, 6.099], [10.392, 0.012, 19.228], [2.359, 1.689, 20.942], [7.462, 7.051, 24.38], [1.282, 3.505, 20.722], [2.569, 6.932, 16.109], [8.609, 1.802, 24.808], [5.235, 0.082, 19.278], [8.936, 3.553, 22.995], [0.064, 3.38, 19.183], [8.089, 3.597, 19.096], [3.359, 5.298, 24.805], [0.962, 3.549, 22.802], [0.923, 8.801, 24.76], [1.204, 0.018, 20.721], [9.215, 1.827, 19.349], [8.611, 8.8, 24.808], [6.68, 3.603, 20.667], [6.21, 3.554, 22.795], [1.718, 5.104, 16.511], [3.874, 1.788, 19.538], [1.264, 7.1, 20.732], [7.462, 3.552, 24.381], [3.365, 8.805, 24.804], [6.169, 8.803, 24.749], [4.801, 8.804, 23.274], [9.946, 8.13, 14.536], [10.053, 8.802, 23.286], [3.364, 1.802, 24.804], [7.638, 9.92, 15.295], [3.681, 3.552, 22.987], [4.332, 1.888, 17.494], [9.169, 8.71, 17.271], [2.8, 10.387, 19.187], [3.685, 7.052, 22.995], [5.146, 1.837, 21.137], [4.801, 1.804, 23.274], [7.465, 0.05, 24.381], [0.92, 1.803, 24.762], [10.052, 1.803, 23.287], [2.214, 3.55, 24.384], [6.631, 0.118, 20.696], [2.845, 7.228, 19.196], [8.934, 7.055, 22.989], [6.164, 5.303, 24.752], [2.214, 7.052, 24.385], [6.211, 7.05, 22.793], [0.964, 7.055, 22.801], [7.708, 5.294, 20.937], [3.684, 0.054, 22.988], [3.608, 4.984, 17.469], [4.971, 8.73, 20.96], [2.219, 0.051, 24.386], [8.055, 6.958, 19.085], [6.632, 6.946, 20.59], [2.788, 3.5, 19.349], [10.336, 1.772, 21.149], [10.33, 8.821, 21.187], [0.917, 5.306, 24.753], [5.154, 5.262, 21.13], [8.607, 5.304, 24.804], [4.798, 5.301, 23.276], [3.859, 5.279, 19.539], [6.168, 1.805, 24.748], [7.596, 8.812, 20.792], [10.377, 5.292, 21.022], [9.373, 5.296, 19.19], [7.285, 7.2, 15.671], [8.937, 0.052, 22.995], [0.963, 0.051, 22.805], [6.212, 0.051, 22.795], [9.156, 8.766, 19.378], [10.048, 5.305, 23.28], [7.813, 0.13, 18.902], [4.38, 8.882, 17.668], [5.282, 3.557, 19.13], [0.357, 1.548, 15.876], [9.646, 1.622, 17.16], [1.984, 8.003, 14.276], [0.033, 7.236, 19.229], [6.263, 5.032, 17.221], [2.562, 9.899, 11.928], [1.436, 2.971, 16.064], [1.252, 0.076, 15.973], [2.41, 8.819, 20.939], [5.348, 3.504, 17.017], [10.018, 1.397, 14.206], [1.348, 5.294, 14.497], [7.716, 1.805, 20.857], [3.534, 1.628, 12.816], [6.147, 0.234, 17.086], [5.606, 3.098, 13.443], [3.84, 8.822, 19.439], [4.952, 6.814, 16.556], [6.712, 2.431, 16.63], [5.261, 6.903, 19.083], [2.374, 5.371, 20.905], [0.083, 5.356, 17.478], [8.56, 8.434, 15.626]]}, "structure_after_r2SCAN": {"cell_angstrom": [10.5, 10.5, 30.0], "elements": "O O O O Si O Si O O O O O Si O O Si Si Si O Si Si O O O Si O Si O O Si O O O Si O O O O O Si Si O O Si O O O O O Si Si O O O O O O Si Si O Si O O O Si Si O O Si O O Si O O Hf Hf O O O O O O O O O Hf Hf O Hf O Hf Hf Hf Hf O O Hf O Hf O O O O O O O O Hf Hf O Hf Hf Hf O O O Hf O O O O O O Hf O Hf O O O O O O Hf Hf O O O Hf O O O O Hf Hf O O O W O Pr O O O O O O W O O O O Pr Pr W Pr O O O O W", "tags": "10110000110111101011100100001110110111110001000101110100000011100101001011211212112221121211122221221211121222221122222121121111121221211112221211111111111111111111111111", "positions_angstrom": [[1.828, 5.894, 10.004], [8.443, 6.073, 7.733], [7.623, 2.188, 14.002], [5.356, 0.044, 11.939], [9.724, 2.888, 8.215], [2.887, 0.908, 7.919], [4.263, 3.494, 6.887], [10.034, 6.24, 5.723], [0.863, 9.415, 9.91], [2.525, 2.09, 10.425], [4.219, 4.968, 6.22], [9.683, 6.474, 10.176], [3.484, 1.815, 9.14], [5.763, 5.072, 12.77], [3.17, 8.133, 10.05], [7.697, 0.242, 5.744], [2.697, 2.637, 11.948], [8.454, 5.959, 6.1], [6.824, 1.968, 10.872], [0.695, 4.317, 13.424], [4.382, 5.47, 12.064], [3.634, 6.554, 8.082], [2.22, 6.694, 5.918], [9.079, 2.72, 11.922], [1.938, 1.7, 6.833], [7.77, 4.581, 5.51], [6.352, 8.117, 6.004], [4.83, 7.526, 5.86], [9.803, 3.85, 14.11], [5.986, 0.573, 10.536], [7.87, 4.382, 10.05], [3.028, 2.708, 6.131], [8.913, 8.802, 8.89], [8.889, 5.425, 9.202], [8.655, 2.882, 7.027], [9.055, 2.04, 9.425], [3.962, 9.493, 14.013], [5.079, 2.941, 15.427], [3.672, 3.918, 11.984], [8.216, 2.827, 10.575], [7.491, 9.409, 8.387], [9.236, 10.458, 5.301], [0.541, 7.594, 7.818], [1.979, 8.799, 10.894], [6.641, 9.567, 5.272], [3.904, 3.24, 8.479], [10.012, 4.357, 8.849], [6.807, 9.938, 9.764], [6.643, 8.289, 7.587], [3.29, 6.562, 9.643], [9.088, 2.495, 13.558], [4.478, 5.848, 10.46], [7.672, 0.173, 7.378], [1.091, 7.703, 11.724], [0.144, 10.117, 7.586], [0.609, 8.67, 5.417], [5.844, 3.1, 6.716], [0.024, 8.908, 8.666], [0.727, 7.261, 6.218], [7.322, 1.73, 5.192], [0.602, 6.301, 11.004], [1.333, 2.981, 12.695], [3.474, 6.546, 12.786], [1.306, 0.767, 5.661], [0.179, 10.134, 5.955], [3.895, 10.388, 12.732], [0.671, 2.4, 7.634], [0.339, 5.287, 12.188], [3.73, 6.478, 6.484], [7.495, 7.1, 5.458], [4.781, 1.013, 9.593], [7.357, 3.101, 6.099], [11.064, -0.613, 19.24], [3.09, 1.039, 21.001], [8.221, 6.395, 24.404], [2.011, 2.867, 20.75], [3.205, 6.37, 16.04], [9.369, 1.146, 24.832], [5.889, -0.621, 19.426], [9.695, 2.897, 23.019], [0.772, 2.756, 19.223], [8.784, 2.972, 19.095], [4.118, 4.642, 24.829], [1.721, 2.893, 22.826], [1.682, 8.145, 24.784], [1.889, -0.598, 20.74], [9.921, 1.208, 19.356], [9.37, 8.143, 24.832], [7.39, 2.972, 20.665], [6.969, 2.898, 22.819], [2.33, 4.556, 16.424], [4.578, 1.145, 19.591], [2.013, 6.453, 20.756], [8.221, 2.895, 24.405], [4.124, 8.149, 24.828], [6.928, 8.147, 24.773], [5.56, 8.148, 23.298], [10.382, 7.575, 14.483], [10.812, 8.146, 23.31], [4.124, 1.146, 24.828], [8.54, 9.682, 15.479], [4.44, 2.895, 23.011], [5.018, 1.158, 17.566], [9.922, 8.068, 17.294], [3.459, 9.769, 19.208], [4.445, 6.396, 23.019], [5.908, 1.236, 21.143], [5.56, 1.147, 23.298], [8.224, -0.606, 24.405], [1.68, 1.147, 24.786], [10.812, 1.146, 23.311], [2.974, 2.894, 24.408], [7.391, -0.504, 20.738], [3.602, 6.616, 19.235], [9.693, 6.399, 23.013], [6.924, 4.646, 24.776], [2.974, 6.395, 24.409], [6.971, 6.394, 22.817], [1.723, 6.398, 22.825], [8.444, 4.649, 20.948], [4.444, -0.602, 23.012], [4.185, 4.359, 17.464], [5.687, 7.977, 20.986], [2.978, -0.605, 24.41], [8.782, 6.32, 19.105], [7.339, 6.287, 20.586], [3.512, 2.836, 19.393], [11.075, 1.126, 21.164], [11.064, 8.182, 21.201], [1.676, 4.65, 24.777], [5.882, 4.586, 21.145], [9.366, 4.648, 24.828], [5.558, 4.645, 23.3], [4.578, 4.623, 19.533], [6.928, 1.148, 24.772], [8.315, 8.175, 20.799], [11.118, 4.654, 21.056], [10.089, 4.651, 19.234], [7.624, 7.096, 15.786], [9.697, -0.605, 23.019], [1.722, -0.606, 22.829], [6.972, -0.605, 22.819], [9.886, 8.102, 19.409], [10.808, 4.649, 23.304], [8.468, -0.481, 18.906], [5.087, 8.274, 17.73], [6.003, 2.954, 19.075], [0.67, 1.119, 15.667], [10.255, 1.106, 17.171], [2.333, 7.681, 14.398], [0.767, 6.588, 19.263], [6.88, 4.361, 16.954], [2.615, 9.925, 11.818], [1.862, 2.446, 15.817], [1.446, -0.426, 15.454], [3.135, 8.21, 20.986], [6.004, 2.81, 16.988], [10.108, 1.326, 14.155], [1.664, 4.964, 14.506], [8.466, 1.182, 20.882], [3.543, 1.53, 12.853], [6.778, -0.44, 17.203], [5.676, 2.88, 13.254], [4.525, 8.244, 19.52], [5.505, 6.23, 16.655], [7.372, 1.743, 16.675], [6.029, 6.122, 19.045], [3.111, 4.73, 20.917], [0.778, 4.733, 17.498], [9.155, 8.033, 15.694]]}, "notes_on_the_results": {"known_limit": "Where our DFT code holds a lanthanide's 4f shell in the core, it uses pslibrary's PAW files with an added f projector. That projector was set by agreement with VASP, so a repeat in VASP isn't wholly independent. "}, "run_times": ["melt and quench of 2 cells with the learned potential PET-MAD, 64 runs (170 atoms): 2,576 to 5,684 s each on 4 vCPUs (AMD EPYC, Intel Xeon).", "r²SCAN relaxation in our DFT code, 128 runs (170 atoms): 158 to 1,750 s each on 16 vCPUs (AMD EPYC, Intel Xeon).", "HSE06 single point in our DFT code, 4 runs (170 atoms): 580 to 999 s each on 16 vCPUs (AMD EPYC, Intel Xeon)."]}